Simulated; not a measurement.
{"formula": "MnIrAl2", "space_group": "I4/mmm", "property": "magnetic ground state among collinear orders", "method": {"name": "r²SCAN", "program": "dft", "known_error": "On metals of V to Ni other than oxides and halides in our tests, it told rightly whether a magnet has a net moment or is an antiferromagnet in 82 of 96, made strong magnets' net moments 14% too large on average, and gave moments to 13 of 22 that have no magnetic order. Its competing phases and elements may have used any of our builds. Put on one zero, their energies agreed within 0.13 meV per atom in nine of ten, but about one magnetic run in fifty ended in another state."}, "notes": ["The moments are spins alone, and a site's is that within a sphere whose radius is about 0.4 of its atom's shortest bond.", "The values with spin–orbit coupling rest on a further run, with no atom moved and the spins started along c. All the others leave it out.", "Plain r²SCAN's moments in the antiferromagnetic metals that we tested were about right where the measured ones are large, but 1 to 2 μB too high where those are about 2 μB or less. Plain r²SCAN also gives moments, small or large, to many metals that have no magnetic order."], "caution": "Some of these results are doubtful; see the notes after them.", "values": {"magnetic_order": "antiferromagnetic", "kind_of_order_is_decided_in_this_method": true, "net_moment_μB_per_formula_unit": 0.0, "site_moments_μB": {"Mn": [3.33, -3.33]}, "with_spin_orbit": {"sizes_of_spin_moments_μB": {"Mn": 3.34}}, "without_it_on_the_same_k_points": {"sizes_of_spin_moments_μB": {"Mn": 3.34}}, "list_of_orders": [{"order": "the ground state's order (spins opposed in 2/3 of the Mn–Mn pairs at 4.29 Å and none at 6.07 Å)", "energy_meV_per_magnetic_atom": -113}, {"order": "spins opposed in 2/3 of the Mn–Mn pairs at 4.29 Å and 1/3 at 6.07 Å", "energy_meV_per_magnetic_atom": -72}, {"order": "parallel spins", "energy_meV_per_magnetic_atom": 0}, {"order": "spins opposed in half of the Mn–Mn pairs at 4.29 Å and all at 6.07 Å", "energy_meV_per_magnetic_atom": 84}]}, "structure": {"cell": {"a": 4.049, "c": 6.674}, "sites": [["Mn", "2a", 0, 0, 0], ["Ir", "2b", 0, 0, 0.5], ["Al", "4d", 0, 0.5, 0.25]], "relaxed_in": "r²SCAN", "starting_structure": "a calculated one from the Alexandria database"}, "ground_state": {"method": "r²SCAN", "program": "dft", "energy_above_hull_meV_per_atom": 29}, "notes_on_the_results": {"notes": ["By their coarse meshes of k-points, the list's energies can be several meV off.", "The crystal's relaxation began in space group Fm-3m with 4 atoms in the primitive cell, and didn't keep that symmetry.", "Spins are parallel out to 4.05 Å, and opposed in all of the Mn–Mn pairs at 4.40 Å and in none at 5.73 Å. The spins form alternating (001) layers, 3.3 Å apart. In the usual cubic axes of the undistorted crystal, they are (100) layers.", "This is the lowest state found from five collinear starts. The list's distances and energies, per Mn, are from rougher runs with fewer k-points, on the structure relaxed from parallel spins. With the two compared states relaxed and with the full k-points, this state lies 215 meV per Mn below parallel spins."]}}